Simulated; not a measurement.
{"step": "SiCl2OC(CH3)(CHC(CH3)(O))* → SiClOC(CH3)(CHC(CH3)(O))* + Cl*", "face": "MnP-type RhSi(011)", "about": "Part of a network of reactions for the thermal atomic layer deposition of RhSi on itself. The slab was cut from the crystal at rev-vdW-DF2's lattice (a = 5.570, b = 3.107, c = 6.393 Å), and is 7.0 Å thick, with its lowest 50% of atoms held and Si outermost. In rev-vdW-DF2 it had the lowest surface energy of 38 endings of 9 low-index faces that aren't polar, each in its smallest cell, at chemical potentials midway between those of the film's equilibria with its two neighbouring solids. In rev-vdW-DF2's tests of this slab with Cl, CO and an adatom, a finer k-mesh than the energies' moved an energy of adsorption by up to 0.02 eV (1.2%), and more held layers by 0.05 eV (3.8%), where the percentages are of those energies' mean size. The film is taken to be this form of the crystal, though it may grow in another, or be amorphous.", "method": "Plane-wave PAW DFT in our DFT code. rev-vdW-DF2 made the structures and vibrations, from starts that learned potentials proposed, and r²SCAN+rVV10, optB88-vdW and RPBE are single points on those structures. optB88-vdW is close kin to rev-vdW-DF2, so their agreement shows little, and RPBE has no dispersion, so it binds large fragments too weakly. A star marks what is adsorbed. Each fragment is alone in its cell on a clean face, where a film that grows is crowded and rough. Energies are electronic, with no zero-point energy unless they say so. The slab is Rh48Si48, with its lowest 48 atoms held, in a cell of 1.58 nm² by 25 Å, with a dipole correction. Its k-mesh is 2×2 shifted for structures and 2×2 shifted for energies, which are extrapolated from a Gaussian smearing of 0.2 eV. Each energy had a search for lower electronic states. rev-vdW-DF2's also tested for a magnet, and the other methods have spin only where it found one. Wavenumbers are with the slab held still, so by the reduced mass the stretch of a bond to one of its atoms is too low, by up to about half where that atom is much the lighter. Reactants and products are each at their lowest found, and apart, from runs that aren't among those timed here. Atoms count as bonded within 1.22 times the sum of their covalent radii plus 0.1 Å, and hollows of different stacking aren't told apart.", "search": "The learned potential PET-MAD began 18 scans and 40 guesses with the bonds half made, and refined the lowest, which it also tried at 24 other places. Another learned potential climbed from 32 copies of the lowest tops. DFT tried 3 of the lowest paths, and a lower one may exist. Moves between sites and conformers are taken to be faster than the step. One calculator jumped between all these structures, which is the likely cause of any warning on its trajectory's energy.", "known_errors": ["Against 15 barriers of small molecules on Ru, Rh, Ir and NiAl, derived from measurements (three are those of functionals that match molecular beams, one of them RPBE), the mean absolute error was 0.41 eV (46% of the mean size) in rev-vdW-DF2, 0.50 (55%) in r²SCAN+rVV10, 0.35 (39%) in optB88-vdW and 0.16 (18%) in RPBE. On average rev-vdW-DF2 put the 7 from the gas 0.56 eV (77%) too low, the 5 splittings on the surface 0.29 eV (31%) too low and the 3 recombinations 0.28 eV (22%) too high. In rev-vdW-DF2, 29 differences between them of over 0.2 eV (0.87 on average) were 58% off, and 86% had the right sign. So rev-vdW-DF2 missed our pass mark (0.2 eV and 25%, with differences under 50% off and 85% right in sign). RPBE met it. Trends between faces are barely tested. No measured case had a halogen, a precursor or a large ligand, or was on Mo or a silicide.", "A random 162 steps were searched again on PET-MAD alone, about three times as hard and from another seed. In rev-vdW-DF2 its top was over 0.1 eV lower (about 14% of a typical barrier) in 24, and that much higher in 11. Only 10 of the lower ones were converged saddles that lead to the products, and those were at most 0.5 eV lower.", "As a test of the program alone, VASP made r²SCAN+rVV10 single points on the same structures for 1099 steps of smaller fragments without spin. Its barriers differed from our DFT code's by a mean 0.004 eV (0.6% of their mean size), and by at most 0.03."], "outcome": "The top is a saddle that was converged on DFT's forces, with a negative curvature along its mode. DFT relaxations from its two sides gave the structures before and after it. Those could stop at 0.05 eV/Å, so either may be a shelf and no true minimum.", "top_above_the_reactants_eV": {"rev-vdW-DF2": 0.21, "r²SCAN+rVV10": 0.28, "optB88-vdW": 0.2, "RPBE": 0.02, "range": "0.26 eV, 146% of their mean size (0.08 eV without RPBE)"}, "reaction_energy_eV": {"rev-vdW-DF2": -0.62, "r²SCAN+rVV10": -0.67, "optB88-vdW": -0.63, "RPBE": -0.88, "range": "0.26 eV, 37% of their mean size (0.05 eV without RPBE)", "signs": "agree"}, "rates": {"about": "By transition-state theory, at kT/h over the highest in free energy of the top and the two sides, with no tunnelling, diffusion or count of equivalent paths. Where two fragments meet, a constant is per site, and is to be multiplied by both coverages. The adsorbate's atoms vibrate harmonically on a rigid slab, with imaginary modes and those under 50 cm⁻¹ raised to that, which understates the entropy of what is loosely bound.", "°C": [200, 300, 400], "forward": {"rev-vdW-DF2_zero_point_change_to_the_top_eV": -0.02, "rev-vdW-DF2_prefactor_over_the_top_at_300_°C_per_s": "7.6e+12", "log10_rate_constant_per_s": {"rev-vdW-DF2": [10.8, 11.2, 11.4], "r²SCAN+rVV10": [10.0, 10.6, 10.9], "optB88-vdW": [10.9, 11.3, 11.5], "RPBE": [12.8, 12.9, 12.9], "range": [2.8, 2.3, 2.0], "range_without_RPBE": [0.9, 0.7, 0.6]}}, "backward": {"rev-vdW-DF2_zero_point_change_to_the_top_eV": -0.02, "rev-vdW-DF2_prefactor_over_the_top_at_300_°C_per_s": "4.0e+12", "log10_rate_constant_per_s": {"rev-vdW-DF2": [3.9, 5.5, 6.6], "r²SCAN+rVV10": [2.7, 4.5, 5.7], "optB88-vdW": [3.9, 5.5, 6.6], "RPBE": [3.3, 4.9, 6.1], "range": [1.2, 1.0, 0.9], "range_without_RPBE": [1.2, 1.0, 0.9]}}}, "in_rev-vdW-DF2": {"apart": {"SiCl2OC(CH3)(CHC(CH3)(O))*": "O to 1 Si; C to 1 Si; Si to 2 Rh; Cl to 1 Si", "SiClOC(CH3)(CHC(CH3)(O))*": "O to 1 Si; C to 1 Si; Si to 2 Rh", "Cl*": "Cl to 1 Si"}, "along_the_path": {"before": {"eV_against_the_top_on_the_structures_mesh": -0.04, "parting_Si15–Cl17_Å": 2.15, "bonded": "O to 1 Si; C to 1 Si; Si to 2 Rh; Cl to 1 Si"}, "top": {"eV_against_the_top_on_the_structures_mesh": 0.0, "parting_Si15–Cl17_Å": 2.37, "bonded": "O to 1 Si; C to 1 Si; Si to 2 Rh; Cl to 1 Si (×2)"}, "after": {"eV_against_the_top_on_the_structures_mesh": -0.61, "parting_Si15–Cl17_Å": 4.08, "bonded": "O to 1 Si; C to 1 Si; Si to 2 Rh; Cl to 1 Si"}}, "at_the_top": {"bonds_to_the_slab_Å": {"O6–Si(s)": [1.69], "C9–Si(s)": [1.98], "Si15–Rh(s)": [2.3, 2.82], "Cl16–Si(s)": [2.64], "Cl17–Si(s)": [2.44]}, "own_bonds_Å": {"C1–C5": 1.5, "C5–O6": 1.38, "C5–C7": 1.35, "C7–C9": 1.5, "C9–C10": 1.52, "C9–O14": 1.46, "O14–Si15": 1.63, "Si15–Cl16": 2.17, "Si15–Cl17": 2.37}, "bader_charge_e": -1.46, "bader_charges_e": {"C1": 0.04, "C5": 0.5, "O6": -1.35, "C7": -0.04, "C9": -0.11, "C10": 0.03, "O14": -1.33, "Si15": 2.05, "Cl16": -0.68, "Cl17": -0.66}, "work_function_eV": {"clean": 4.84, "with_it": 4.8}, "d_band_centre_of_the_bonded_atoms_when_clean_eV": -2.06, "largest_move_of_a_slab_atom_Å": 0.27, "wavenumbers_cm-1": "46i 51 66 68 95 110 120 127 160 181 193 218 224 253 265 276 299 325 365 415 423 487 512 607 638 693 793 872 929 969 1007 1017 1023 1068 1147 1159 1311 1352 1357 1411 1424 1426 1429 1603 2908 2926 2975 3000 3007 3038 3063", "structure_Å": "C1 0.00 0.00 3.18; H2 -0.35 -0.82 3.83; H3 -0.75 0.11 2.38; H4 0.04 0.93 3.76; C5 1.32 -0.35 2.58; O6 1.29 -1.55 1.91; C7 2.42 0.43 2.72; H8 2.26 1.34 3.30; C9 3.81 0.34 2.14; C10 4.76 1.29 2.85; H11 4.86 1.00 3.91; H12 4.39 2.32 2.79; H13 5.76 1.26 2.38; O14 4.35 -1.01 2.31; Si15 5.23 -2.00 1.36; Cl16 4.88 -3.88 2.38; Cl17 7.37 -1.70 2.35; Si(s) 1.13 -1.70 0.24; Si(s) 3.54 0.82 0.25; Rh(s) 5.95 -2.44 -0.79; Rh(s) 3.35 -1.48 -0.67; Si(s) 5.73 -4.75 0.03; Si(s) 8.24 -2.08 0.10"}}, "run_times": ["a search for a fragment's poses with the learned potential PET-MAD (113 atoms): 1,094 s on 16 vCPUs (Intel Xeon).", "a search for a step's saddles with the learned potential PET-MAD (113 atoms): 2,398 s on 16 vCPUs (Intel Xeon).", "rev-vdW-DF2 search for a saddle and its ends in our DFT code, with the learned potential PET-MAD choosing the steps (113 atoms): 1,190 s on 16 vCPUs (AMD EPYC).", "rev-vdW-DF2 relaxation of a slab in our DFT code (96 atoms): 34 s on 16 vCPUs (AMD EPYC).", "rev-vdW-DF2 single point on a slab in our DFT code, with a search for lower electronic states, 3 runs (96 to 113 atoms): 30 to 816 s each on 16 vCPUs (AMD EPYC, Intel Xeon).", "r²SCAN+rVV10 single point on a slab in our DFT code, with a search for lower electronic states, 2 runs (96 to 113 atoms): 138 to 190 s each on 16 vCPUs (AMD EPYC).", "optB88-vdW single point on a slab in our DFT code, with a search for lower electronic states, 2 runs (96 to 113 atoms): 26 to 51 s each on 16 vCPUs (AMD EPYC).", "RPBE single point on a slab in our DFT code, with a search for lower electronic states, 2 runs (96 to 113 atoms): 19 to 71 s each on 16 vCPUs (AMD EPYC, Intel Xeon).", "searches for saddles and their ends with a learned potential, and not DFT (113 atoms): 8 s on one shared H100.", "rev-vdW-DF2 force constants of an adsorbate by finite differences in our DFT code, 3 runs (113 atoms): 1,206 to 1,747 s each on 16 vCPUs (Intel Xeon)."]}